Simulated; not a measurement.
{"formula": "Ba2AgGe2Si", "space_group": "Fmmm", "property": "electric field gradients and quadrupole couplings", "method": {"name": "r²SCAN", "program": "dft", "known_error": "In our tests on 74 crystals, 83 quadrupole couplings of various elements lay typically 10% from the measured ones, and within 25% four times in five, though small ones can be far off."}, "notes": ["The gradients are for atoms at rest. Vzz is the tensor's principal value of largest size. A coupling is the size of eQVzz/h, for the isotope's tabulated quadrupole moment Q (Stone, IAEA, INDC(NDS)-0833, 2021). A site's number counts its element's sites in the structure's order."], "caution": "Some of these results are doubtful; see the notes after them.", "structure": {"cell": {"a": 8.792, "b": 9.928, "c": 15.184}, "sites": [["Ba", "8f", 0.25, 0.25, 0.25], ["Ba", "8h", 0, 0.2483, 0], ["Ag", "8i", 0, 0, 0.3284], ["Ge", "16n", 0.2574, 0, 0.4175], ["Si", "8i", 0, 0, 0.1608]], "relaxed_in": "r²SCAN", "starting_structure": "a guess, made by putting other elements into a known structure and scaling its cell"}, "values": {"sites": {"Ba1": {"Vzz_1e21_V_per_m2": 4.85, "asymmetry": 0.79, "Vzz_axis": "along a", "isotope": "137Ba", "quadrupole_coupling_size_MHz": 27.7, "highest_NQR_line_MHz": 15.2}, "Ba2": {"Vzz_1e21_V_per_m2": 4.42, "asymmetry": 0.29, "Vzz_axis": "along c", "isotope": "137Ba", "quadrupole_coupling_size_MHz": 25.2, "highest_NQR_line_MHz": 12.8}, "Ag": {"Vzz_1e21_V_per_m2": 16.0, "asymmetry": 0.18}, "Ge": {"Vzz_1e21_V_per_m2": 5.59, "asymmetry": 0.71, "isotope": "73Ge", "quadrupole_coupling_size_MHz": 26.5, "highest_NQR_line_MHz": 4.23}, "Si": {"Vzz_1e21_V_per_m2": 2.02, "asymmetry": 0.42}}}, "ground_state": {"method": "r²SCAN", "program": "dft", "energy_above_hull_meV_per_atom": 5, "magnetic_order": "none"}, "notes_on_the_results": {"notes": ["At Ag, Ge and Si, a coarser mesh of k-points may change the gradient by up to a quarter, or by 0.04 × 10²¹ V/m² where it is small."]}, "run_times": {"this_property": ["r²SCAN single point with electric field gradients, 2 runs (12 atoms): 12 s (288 k-points) and 19 s (600 k-points) on 16 vCPUs (AMD EPYC)."]}}